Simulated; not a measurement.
{"formula": "Rb2LiYCl6", "space_group": "Fm-3m", "property": "refractive index and optical absorption", "method": {"name": "r²SCAN+rVV10 by independent particles, moved to HSE06's gap, without excitons, local fields, phonons or spin–orbit coupling", "program": "dft", "known_error": "In our tests on 54 crystals with direct gaps over 1.2 eV, it missed the refractive index measured below the gap by 3% on average, while Abbe numbers were about a quarter too high, and absorption near the edge was often only half the measured."}, "notes": ["The onsets rest on HSE06's gap, which is too narrow in such halides, and leave out excitons, which lower a real edge and so take back part of that error. In our tests on five, that gap lay from 1.5 eV under the measured edge of absorption to 0.3 above it.", "The remaining notes are on the crystal's structure and ground state.", "The gap of a halide in r²SCAN+rVV10 is typically 25 to 35% too narrow, by our tests."], "structure": {"cell": {"a": 10.249}, "sites": [["Rb", "8c", 0.25, 0.25, 0.25], ["Li", "4a", 0, 0, 0], ["Y", "4b", 0.5, 0.5, 0.5], ["Cl", "24e", 0.2455, 0, 0]], "relaxed_in": "r²SCAN+rVV10", "starting_structure": "a calculated one from the Materials Project"}, "values": {"refractive_index_at_long_wavelengths": 1.69, "electronic_permittivity": 2.84, "refractive_index_at_589_nm": 1.71, "abbe_number": 44, "onset_of_direct_absorption_at_1_per_μm_eV": 6.51, "onset_above_band_gap_eV": 0.16, "onset_of_direct_absorption_at_10_per_μm_eV": 6.72, "direct_absorption_at_589_nm_per_μm": 0, "efficiency_of_an_ideal_solar_cell_0.5_μm_thick_by_direct_absorption_percent": 0.0}, "ground_state": {"method": "r²SCAN+rVV10", "program": "dft", "energy_above_hull_meV_per_atom": 2, "magnetic_order": "none"}, "notes_on_the_results": {"notes": ["Every transition is moved up by 0.91 eV, which makes the least direct gap 6.35 eV, as in HSE06. That is also its band gap.", "The transition across r²SCAN+rVV10's least direct gap, at Γ, is forbidden or nearly so: its Kane energy 2|p|²/m is under 0.01 eV. The first transition at that point whose mean Kane energy is 1 eV or more lies 0.31 eV higher.", "Up to 13 eV, the mean ε₂, smoothed by 0.1 eV, has peaks of 4.4 at 7.1 eV, 5.5 at 9.7 eV and 2.9 at 11.5 eV."]}, "run_times": {"this_property": ["HSE06 single point with band energies (10 atoms, 3×3×3 k-mesh, bands at 3 k-points): 9 s on 16 vCPUs (AMD EPYC).", "r²SCAN+rVV10 single point with independent-particle optics (10 atoms, 4×4×4 k-mesh, 91 bands, k·p interpolation between the k-points): 25 s on 4 vCPUs (Intel Xeon).", "r²SCAN+rVV10 single point with independent-particle optics (10 atoms, 4×4×4 k-mesh, 1 k-point for the optics, 33 empty bands): 16 s on 4 vCPUs (Intel Xeon).", "Together these used 5.1 vCPU-minutes."]}}